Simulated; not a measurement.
{"series": "Capture at the (+1/0) level of defects on a site of C in 3C-SiC", "what_changes": "the atom that is put in", "about": "These values are gathered from the members' own records, and the series may have further members that aren't given here. A pair of members is compared in the methods that have both. The methods disagree on it if two put it in opposite orders, each by more than any stated margin, and it's otherwise too close to tell if one is within that margin. Signs are counted likewise. A percentage is null where the mean size is within the margin. Agreement between methods doesn't show that they're right.", "quantities": [{"quantity": "the level above the valence band, in eV", "methods_and_checks": ["DFT, in supercells of 120 to 224 sites, with the screened hybrid HSE06, r²SCAN with 1/ε∞ of exact exchange (DD-r²SCAN), the middle-range hybrid HISS and plain r²SCAN. Each has its own band edges and its own curves, along the line between the two charges' minima. A small v is a vacancy. HSE06's levels passed their lab check, missing 55 measured ones, mostly in Si, Ge and GaN, by 0.13 eV on average (10% of the gap), while HISS's and r²SCAN's failed it. HSE06's differences within a host missed by 0.14 eV, nearly their own mean size, its only three in oxides were about 0.4 eV too shallow, and no gate oxide or silicon nitride was checked."], "members": [{"member": "v_C", "note": "Its own record has further notes.", "HSE06": 1.82, "DD-r²SCAN": 2.06, "HISS": 2.18}, {"member": "B_C", "note": "It's outside the gap in r²SCAN.", "HSE06": 0.17, "DD-r²SCAN": 0.3, "HISS": 0.33, "r²SCAN": -0.01}, {"member": "Si_C", "note": "Its own record has further notes.", "HSE06": 0.34, "DD-r²SCAN": 0.47, "HISS": 0.49, "r²SCAN": 0.1}]}, {"quantity": "the mean of the two charges' relaxation energies, in eV", "methods_and_checks": ["DFT, in supercells of 120 to 224 sites, with the screened hybrid HSE06, r²SCAN with 1/ε∞ of exact exchange (DD-r²SCAN), the middle-range hybrid HISS and plain r²SCAN. Each has its own band edges and its own curves, along the line between the two charges' minima. A small v is a vacancy. These missed their lab check: 20 in HSE06, mostly in GaN, were too large by 0.17 eV on average (53% of their mean), as an offset and not a factor, though changes within a host were good to 28%."], "members": [{"member": "v_C", "note": "Its own record has further notes.", "HSE06": 0.67, "DD-r²SCAN": 0.7, "HISS": 0.76, "r²SCAN": 0.6}, {"member": "B_C", "note": "HSE06's and r²SCAN's rest on an extended curve.", "HSE06": 0.34, "HISS": 0.45, "r²SCAN": 0.18}, {"member": "Si_C", "note": "Its own record has further notes. r²SCAN's rests on an extended curve.", "HSE06": 0.34, "DD-r²SCAN": 0.34, "HISS": 0.42, "r²SCAN": 0.22}]}, {"quantity": "the classical barrier to capturing an electron, in eV, where the level is in the gap and the curves give one under 2.5", "methods_and_checks": ["DFT, in supercells of 120 to 224 sites, with the screened hybrid HSE06, r²SCAN with 1/ε∞ of exact exchange (DD-r²SCAN), the middle-range hybrid HISS and plain r²SCAN. Each has its own band edges and its own curves, along the line between the two charges' minima. A small v is a vacancy. These missed their lab check: half of 16 in HSE06 were 0.12 to 2.3 eV where the measured activation energy is under 0.09, so a high one doesn't show that the real capture is slow."], "members": [{"member": "v_C", "note": "Its own record has further notes.", "HSE06": 0.02, "DD-r²SCAN": 0.01, "HISS": 0.01, "r²SCAN": 0.07}, {"member": "B_C", "note": "HSE06's, DD-r²SCAN's and HISS's rest on an extended curve."}, {"member": "Si_C", "note": "Its own record has further notes."}]}, {"quantity": "the classical barrier to capturing a hole, in eV, where the level is in the gap and the curves give one under 2.5", "methods_and_checks": ["DFT, in supercells of 120 to 224 sites, with the screened hybrid HSE06, r²SCAN with 1/ε∞ of exact exchange (DD-r²SCAN), the middle-range hybrid HISS and plain r²SCAN. Each has its own band edges and its own curves, along the line between the two charges' minima. A small v is a vacancy. These missed their lab check: half of 16 in HSE06 were 0.12 to 2.3 eV where the measured activation energy is under 0.09, so a high one doesn't show that the real capture is slow."], "members": [{"member": "v_C", "note": "Its own record has further notes. r²SCAN's rests on an extended curve."}, {"member": "B_C", "note": "HSE06's rests on an extended curve.", "HSE06": 0.02, "DD-r²SCAN": 0.0, "HISS": 0.0}, {"member": "Si_C", "note": "Its own record has further notes. HSE06's, DD-r²SCAN's, HISS's and r²SCAN's rest on an extended curve.", "HSE06": 0.0, "DD-r²SCAN": 0.02, "HISS": 0.01, "r²SCAN": 0.01}]}]}